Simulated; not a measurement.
{"formula": "BaTm2CoO5", "space_group": "Pnma", "property": "effective masses", "method": {"name": "r²SCAN+U without spin–orbit coupling or phonons, as the bare bands' conductivity masses, averaged over each edge's carriers at 300 K", "program": "Our DFT code and BoltzTraP2 26.3.1"}, "notes": ["A carrier's mass is the harmonic mean over directions.", "The distance to the next band is the least at one k-point, among the states within 0.1 eV of the edge.", "The masses are averaged over magnetic domains.", "Real 4f levels, which are left out, can lie within the gap, and then take the place of a band edge.", "The moments are held in their order, which a real crystal may have lost at 300 K. Another order, even of nearly the same energy, can halve or double a heavy mass.", "Values are capped at 50 mₑ. A heavier mass is only rough, and the interpolation's noise can make it far too light.", "These masses can depend strongly on the U, and with the same U two codes differed by a quarter in one of our tests. Real carriers in such a crystal may hop as small polarons, which are left out.", "The remaining notes are on the crystal's structure and ground state.", "Tm is calculated as trivalent, with its 4f electrons held in the core, so their moment and levels are left out. Its PAW file is pslibrary's, regenerated with an added f projector that was set by agreement with VASP.", "Tm's empty 4f level may really lie below the conduction band, and narrow the gap.", "In our tests on oxides, the gap in r²SCAN with a U missed measured ones by 0.5 eV on average, and was about as often too wide as too narrow.", "r²SCAN+U can choose the wrong magnetic order, or give one to a crystal that really has none."], "caution": "Some of these results are doubtful; see the notes after them.", "structure": {"cell": {"a": 12.129, "b": 5.65, "c": 6.971}, "sites": [["Ba", "4c", 0.0997, 0.25, 0.0794], ["Tm", "4c", 0.2084, 0.25, 0.6215], ["Tm", "4c", 0.4257, 0.25, 0.9021], ["Co", "4c", 0.3467, 0.25, 0.307], ["O", "4c", 0.3968, 0.25, 0.5797], ["O", "8d", 0.0655, 0.5013, 0.6651], ["O", "8d", 0.2246, 0.5003, 0.3639]], "relaxed_in": "r²SCAN+U (U = 2.3 eV on Co)", "starting_structure": "a calculated one from the Materials Project"}, "values": {"electron_mass_mₑ": 6.4, "electron_masses_by_direction_mₑ": {"along c": 5.8, "along a": 6.3, "along b": 7.4}, "electron_density_of_states_mass_mₑ": 5.4, "effective_density_of_conduction_states_at_300_K_per_cm3": 3.2e+20, "distance_to_the_next_conduction_band_of_its_spin_eV": 0.0, "hole_mass_mₑ": 42, "hole_masses_by_direction_mₑ": {"along a": 30, "along b": 42, "along c": "over 50"}, "hole_density_of_states_mass_mₑ": 20, "effective_density_of_valence_states_at_300_K_per_cm3": 2.2e+21, "distance_to_the_next_valence_band_of_its_spin_eV": 0.0}, "ground_state": {"method": "r²SCAN+U", "program": "our DFT code", "energy_above_hull_meV_per_atom": 0, "magnetic_order_without_4f_moments": "antiferromagnetic"}, "notes_on_the_results": {"notes": ["Holes: 29.7 mₑ along a, 42.1 along b and 71 along c, with a harmonic mean of 41.9. Their density-of-states mass, with all bands and valleys, is 19.7 mₑ. At the edge's own wavevector, the next band of its spin lies 0.02 eV lower. Among the states within 0.1 eV of the edge, that vertical distance falls to zero.", "The magnetic cell is twice as large as the crystal's primitive cell. That folds the bands, so the next band can be the same one, brought from another wavevector.", "The remaining notes are on the crystal's structure and ground state.", "Learned potentials relaxed some other structures of this formula and put them higher, and DFT didn't calculate them, so one may still be lower."], "on_the_method": {"known_error": "We have no test on magnets or on bands as narrow as its electrons' and holes', whose masses depend strongly on the functional and the U, and whose real carriers often hop as small polarons."}}, "run_times": {"this_property": ["Our DFT code, r²SCAN+U single point with band energies, 9 runs (72 atoms, 48 k-points, spin-polarised): from 97 s (bands at 2 k-points) to 8.7 min (bands at 160 k-points) on 16 vCPUs (AMD EPYC), summing to 50 min.", "BoltzTraP2, band interpolation and Boltzmann transport (72 atoms, 40 bands, 236 irreducible k-points): 10 s on 4 vCPUs (AMD EPYC).", "Together these used 13 vCPU-hours."]}}